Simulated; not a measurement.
{"formula": "TlPO4", "space_group": "Cmcm", "property": "infrared spectrum", "method": {"name": "r²SCAN, from the harmonic vibrations at Γ and the Born charges", "program": "dft", "known_error": "In our tests of r²SCAN on 200 measured infrared and Raman lines of 41 crystals, half of the frequencies were within 1.6% and nine in ten within 7%, soft ones worst, but no intensity was compared with a measurement."}, "notes": ["By symmetry, the optical modes are 5Ag + 4B1g + 2B2g + 4B3g, seen in Raman spectra alone; 5B1u + 6B2u + 4B3u, seen in infrared spectra alone; and 3Au, seen in neither.", "Only a few kinds of bond are examined in naming a mode's motion, so it may also stretch others.", "The lines are at their harmonic, transverse frequencies. Stability away from Γ wasn't calculated. Intensities are areas, averaged over directions and for a mole of the formula as it's written. A relative one has the largest as 100, and is null where symmetry forbids the line. Brackets give the direction of the field that is absorbed. Only the main shares of the kinetic energy are given.", "The values leave out spin–orbit coupling.", "The remaining notes are on the crystal's structure and ground state.", "The gap in r²SCAN is typically 20 to 30% too narrow, by our tests."], "caution": "Some of these results are doubtful; see the notes after them.", "structure": {"cell": {"a": 5.441, "b": 8.097, "c": 7.151}, "sites": [["Tl", "4a", 0, 0, 0], ["P", "4c", 0, 0.3546, 0.25], ["O", "8f", 0, 0.2577, 0.0673], ["O", "8g", 0.2335, 0.467, 0.25]], "relaxed_in": "r²SCAN", "starting_structure": "a measured one from the Crystallography Open Database"}, "values": {"infrared_active_lines": 15, "strongest_line_cm-1": 910, "its_intensity_km_per_mol": 1601, "total_intensity_km_per_mol": 5113, "highest_polar_longitudinal_frequency_cm-1": 1139, "lines": [{"frequency_cm-1": 40, "symmetry": "B3u (∥ a)", "relative_intensity": 4, "raman_active": false, "kinetic_energy": "O 87%", "motion": "turns PO₄ groups"}, {"frequency_cm-1": 41, "symmetry": "Au", "relative_intensity": null, "raman_active": false, "kinetic_energy": "Tl 93%"}, {"frequency_cm-1": 89, "symmetry": "B1u (∥ c)", "relative_intensity": 0, "raman_active": false, "kinetic_energy": "Tl 88%"}, {"frequency_cm-1": 137, "symmetry": "B1u (∥ c)", "relative_intensity": 8, "raman_active": false, "kinetic_energy": "O 47%, Tl 31%, P 22%", "motion": "shifts PO₄ groups"}, {"frequency_cm-1": 143, "symmetry": "B1g", "relative_intensity": null, "raman_active": true, "kinetic_energy": "O 100%", "motion": "turns PO₄ groups"}, {"frequency_cm-1": 148, "symmetry": "B3g", "relative_intensity": null, "raman_active": true, "kinetic_energy": "O 70%, P 30%", "motion": "shifts PO₄ groups"}, {"frequency_cm-1": 158, "symmetry": "B2u (∥ b)", "relative_intensity": 2, "raman_active": false, "kinetic_energy": "Tl 92%"}, {"frequency_cm-1": 184, "symmetry": "Au", "relative_intensity": null, "raman_active": false, "kinetic_energy": "O 93%", "motion": "turns PO₄ groups"}, {"frequency_cm-1": 193, "symmetry": "B3u (∥ a)", "relative_intensity": 14, "raman_active": false, "kinetic_energy": "O 73%, Tl 21%"}, {"frequency_cm-1": 199, "symmetry": "Ag", "relative_intensity": null, "raman_active": true, "kinetic_energy": "O 74%, P 26%", "motion": "shifts PO₄ groups"}, {"frequency_cm-1": 209, "symmetry": "B1g", "relative_intensity": null, "raman_active": true, "kinetic_energy": "O 74%, P 26%", "motion": "shifts PO₄ groups"}, {"frequency_cm-1": 245, "symmetry": "B2u (∥ b)", "relative_intensity": 9, "raman_active": false, "kinetic_energy": "O 50%, Tl 35%, P 15%"}, {"frequency_cm-1": 249, "symmetry": "B2g", "relative_intensity": null, "raman_active": true, "kinetic_energy": "O 100%", "motion": "turns PO₄ groups"}, {"frequency_cm-1": 347, "symmetry": "B1u (∥ c)", "relative_intensity": 9, "raman_active": false, "kinetic_energy": "O 87%", "motion": "turns PO₄ groups"}, {"frequency_cm-1": 364, "symmetry": "B3g", "relative_intensity": null, "raman_active": true, "kinetic_energy": "O 88%", "motion": "turns PO₄ groups"}, {"frequency_cm-1": 392, "symmetry": "Ag", "relative_intensity": null, "raman_active": true, "kinetic_energy": "O 99%", "motion": "bends PO₄ groups"}, {"frequency_cm-1": 431, "symmetry": "B2g", "relative_intensity": null, "raman_active": true, "kinetic_energy": "O 100%", "motion": "bends PO₄ groups"}, {"frequency_cm-1": 431, "symmetry": "B2u (∥ b)", "relative_intensity": 4, "raman_active": false, "kinetic_energy": "O 93%", "motion": "bends PO₄ groups"}, {"frequency_cm-1": 446, "symmetry": "Au", "relative_intensity": null, "raman_active": false, "kinetic_energy": "O 100%", "motion": "bends PO₄ groups"}, {"frequency_cm-1": 499, "symmetry": "B3u (∥ a)", "relative_intensity": 5, "raman_active": false, "kinetic_energy": "O 61%, P 37%", "motion": "bends PO₄ groups"}, {"frequency_cm-1": 506, "symmetry": "B1g", "relative_intensity": null, "raman_active": true, "kinetic_energy": "O 66%, P 34%", "motion": "bends PO₄ groups"}, {"frequency_cm-1": 520, "symmetry": "B2u (∥ b)", "relative_intensity": 6, "raman_active": false, "kinetic_energy": "O 69%, P 31%", "motion": "bends PO₄ groups"}, {"frequency_cm-1": 522, "symmetry": "Ag", "relative_intensity": null, "raman_active": true, "kinetic_energy": "O 71%, P 29%", "motion": "bends PO₄ groups"}, {"frequency_cm-1": 613, "symmetry": "B1u (∥ c)", "relative_intensity": 15, "raman_active": false, "kinetic_energy": "O 71%, P 28%", "motion": "bends PO₄ groups"}, {"frequency_cm-1": 637, "symmetry": "B3g", "relative_intensity": null, "raman_active": true, "kinetic_energy": "O 83%, P 17%", "motion": "bends PO₄ groups"}, {"frequency_cm-1": 885, "symmetry": "B1g", "relative_intensity": null, "raman_active": true, "kinetic_energy": "O 59%, P 41%", "motion": "stretches P–O antisymmetrically"}, {"frequency_cm-1": 910, "symmetry": "B3u (∥ a)", "relative_intensity": 100, "raman_active": false, "kinetic_energy": "O 58%, P 42%", "motion": "stretches P–O antisymmetrically"}, {"frequency_cm-1": 916, "symmetry": "Ag", "relative_intensity": null, "raman_active": true, "kinetic_energy": "O 64%, P 36%", "motion": "stretches P–O antisymmetrically"}, {"frequency_cm-1": 930, "symmetry": "B2u (∥ b)", "relative_intensity": 33, "raman_active": false, "kinetic_energy": "O 81%, P 19%", "motion": "stretches P–O"}, {"frequency_cm-1": 987, "symmetry": "Ag", "relative_intensity": null, "raman_active": true, "kinetic_energy": "O 92%", "motion": "stretches P–O"}, {"frequency_cm-1": 1016, "symmetry": "B2u (∥ b)", "relative_intensity": 60, "raman_active": false, "kinetic_energy": "O 79%, P 21%", "motion": "stretches P–O"}, {"frequency_cm-1": 1069, "symmetry": "B1u (∥ c)", "relative_intensity": 51, "raman_active": false, "kinetic_energy": "O 62%, P 38%", "motion": "stretches P–O antisymmetrically"}, {"frequency_cm-1": 1090, "symmetry": "B3g", "relative_intensity": null, "raman_active": true, "kinetic_energy": "O 58%, P 42%", "motion": "stretches P–O antisymmetrically"}]}, "ground_state": {"method": "r²SCAN", "program": "dft", "energy_above_hull_meV_per_atom": 0, "magnetic_order": "none"}, "notes_on_the_results": {"notes": ["The Born charges, as means over directions and each element's atoms, are 3.64 for Tl, 4.03 for P and −1.92 for O. A line's dipole needn't follow from the mean Born charges, since their principal values run from −3.42 to −1.02 for O.", "The polar mode at 40 cm⁻¹ is so soft that a small error in the forces would move it far."]}, "run_times": {"this_property": ["r²SCAN DFPT Γ-point phonons, permittivity and Born charges with their ground state (12 atoms, 96 k-points, further k-points of its own for the field's response): 84 s on 4 vCPUs (AMD EPYC)."]}}